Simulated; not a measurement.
{"formula": "GeNbTe", "space_group": "P4/nmm", "property": "band gap", "method": {"name": "HSE06, without phonons or spin–orbit coupling, but for the values that name the coupling", "program": "dft", "known_error": "In our tests HSE06 closed several narrow gaps, of up to 0.3 eV, and an optical one of 0.75 eV. A zero can also be false where the real crystal has a lower symmetry."}, "notes": ["The calculation keeps the crystal's symmetry, so it could miss a gap that needs orbitals or charges to order, or atoms to pair."], "values": {"band_gap_eV": 0.0, "band_gap_with_spin_orbit_eV": 0.0}, "structure": {"origin_choice": 2, "cell": {"a": 3.619, "c": 10.038}, "sites": [["Ge", "2a", 0.75, 0.25, 0], ["Nb", "2c", 0.25, 0.25, 0.2002], ["Te", "2c", 0.25, 0.25, 0.6628]], "relaxed_in": "r²SCAN+rVV10", "starting_structure": "a calculated one from the Alexandria database"}, "ground_state": {"method": "r²SCAN+rVV10", "program": "dft", "energy_above_hull_meV_per_atom": 59, "band_gap_eV": 0.0, "band_gap_with_spin_orbit_eV": 0.0, "magnetic_order": "none"}, "notes_on_the_results": {"notes": ["When HSE06 is made self-consistent with spin–orbit coupling, there is still no gap."]}, "run_times": {"this_property": ["HSE06 single point with band energies (6 atoms, 128 k-points, bands at 4 k-points): 16 s on 16 vCPUs (AMD EPYC).", "HSE06 single point (6 atoms, 128 k-points): 11 s on 16 vCPUs (AMD EPYC).", "r²SCAN+SOC single point with band energies (6 atoms, 196 k-points, with a search for the band edges over many further k-points): 6 s on 16 vCPUs (AMD EPYC).", "HSE06+SOC single point (6 atoms, 128 k-points): 4.8 min on 16 vCPUs (Intel Xeon).", "r²SCAN single point, 2 runs (6 atoms): 13 s (100 k-points) and 26 s (726 k-points) on 4 vCPUs (Intel Xeon).", "r²SCAN single point with band energies (6 atoms, 324 k-points, bands at 164 k-points): 28 s on 4 vCPUs (Intel Xeon).", "Together these used 91 vCPU-minutes."]}}